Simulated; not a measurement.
{"formula": "CsV(SO4)2", "space_group": "P-3", "property": "lattice thermal conductivity", "of": {"temperature_K": 300}, "method": {"name": "the phonons' Boltzmann equation with three-phonon, four-phonon and isotope scattering but none by spins, and wave-like tunnelling between branches, on forces from r²SCAN+U", "program": "The DFT code, and phono3py 4.13, with our own scripts for the force constants, the four-phonon rates and the isotopes' scattering", "known_error": "In our test of r²SCAN near 300 K on 44 crystals that are bonded in three dimensions, it lay typically 13% above single crystals' measured values and 50% above polycrystals', and one in ten was off by a factor of 2. None of those was a metal or a magnet, or held hydrogen. Our first tests had four-phonon rates from the quartic constants alone. With this record's method, on r²SCAN's or r²SCAN+rVV10's forces from the DFT code, 68 crystals' conductivities near 300 K lay a median of 12% above their measured values, and missed them by a factor of 1.3 on average. Most of those have no molecular ion."}, "notes": ["The crystal is taken as perfectly ordered, and any mixing of its elements on one kind of site, as in a solid solution, would usually lower the conductivity, and greatly if their masses differ widely.", "The conductivity is a mean over directions, for the perfect lattice as it is at 0 K, whether or not that survives to this temperature.", "The force constants were fitted to the forces in 118 randomly displaced supercells, with Born charges found by perturbation theory with PBEsol+U, on the crystal as relaxed in that, with a U of 2.4 eV on V.", "The forces are those of the ferromagnetic state that was calculated, at 0 K. Heat that the spins carry is left out, and so is their scattering of phonons. That scattering would lower the lattice's part, above all where the spins are disordered. In our test at 300 K, MnF₂, MnO and MnTe, and NiO and Fe₂O₃ with a U, came out at 0.7 to 1.4 times their measured conductivities, but Cr₂O₃ at 3.4 times.", "The strongest bonds set the cubic forces' share, which says little of a loosely held atom.", "The carriers' medians are weighted by the heat that each mode carries, and that of the free path needn't be the product of the other two. These medians follow whichever modes still carry the heat, so more scattering can raise them.", "The carriers' speed along a direction is only its part that way, and the figures that name no direction are of the mean.", "Branches are counted from the lowest at each wavevector.", "The phonons' mesh has 847 wavevectors, and a listed mode's share of the heat is that of all its equivalent wavevectors together. The modes nearest Γ also stand for the longer waves that the mesh misses, so their shares, and those of the lowest frequencies, depend on the mesh.", "Tunnelling between branches is in the conductivity, and is left out of the shares of the heat and of the medians.", "An element's sites are numbered in the order in which the structure lists them.", "The heat capacity and the diffusivity too are the vibrations' alone.", "Wavevectors q are in the reciprocal axes of the conventional cell.", "The remaining notes are on the crystal's structure and ground state.", "In our tests on oxides, the gap in r²SCAN with a U missed measured ones by 0.5 eV on average, and was about as often too wide as too narrow.", "r²SCAN+U can choose the wrong magnetic order, or give one to a crystal that really has none."], "caution": "The crystal's structure or ground state is in some doubt; see the notes after the results.", "values": {"conductivity_W_per_m_K": 2.1, "conductivity_by_axis_W_per_m_K": {"a": 2.7, "b": 2.7, "c": 0.97}, "isotopically_pure_conductivity_W_per_m_K": 2.2, "conductivity_in_100_nm_grains_W_per_m_K": 1.8, "conductivity_by_axis_within_one_100_nm_grain_W_per_m_K": {"a": 2.3, "b": 2.3, "c": 0.76}, "frequency_below_which_heat_is_carried_in_100_nm_grains_cm-1": {"50%": 88, "90%": 342}, "percent_of_heat_by_the_lowest_three_branches_in_100_nm_grains": 41, "lattice_thermal_diffusivity_mm2_per_s": 1.2, "isochoric_heat_capacity_MJ_per_m3_K": 1.78, "heat_carriers": {"median_free_path_nm": 5.5, "median_speed_km_per_s": 2.4, "median_lifetime_ps": 2.9, "percent_of_heat_capacity_that_carries_half_the_heat": 3.9}, "heat_carriers_along_the_best_direction": {"median_speed_km_per_s": 1.9, "median_lifetime_ps": 2.0, "percent_of_heat_capacity_that_carries_half_the_heat": 2.7}, "heat_carriers_along_the_worst_direction": {"median_speed_km_per_s": 1.7, "median_lifetime_ps": 6.9, "percent_of_heat_capacity_that_carries_half_the_heat": 0.36}, "frequency_below_which_heat_is_carried_cm-1": {"50%": 65, "90%": 321}, "percent_of_heat_by_frequency_cm-1": {"0 to 50": 42, "50 to 100": 20, "100 to 150": 10, "150 to 200": 10, "200 to 250": 4, "250 to 300": 4, "300 to 350": 5, "350 to 400": 2, "over 400": 5}, "percent_of_heat_by_branch": {"1": 13, "2": 16, "3": 21, "4": 4, "5": 8, "6": 7, "7 to 36": 31}, "modes_that_carry_the_most_heat": [{"branch": 2, "at": "q = (1/11, 0, 0)", "equivalent_wavevectors": 6, "frequency_cm-1": 21, "speed_km_per_s": 2.7, "lifetime_ps": 56, "percent_of_heat": 6.3}, {"branch": 3, "at": "q = (1/11, 0, 0)", "equivalent_wavevectors": 6, "frequency_cm-1": 32, "speed_km_per_s": 4.0, "lifetime_ps": 24, "percent_of_heat": 6.2}, {"branch": 3, "at": "q = (0, 0, 1/7)", "equivalent_wavevectors": 2, "frequency_cm-1": 17, "speed_km_per_s": 3.1, "lifetime_ps": 53, "percent_of_heat": 2.1}, {"branch": 3, "at": "q = (0, 1/11, 1/7)", "equivalent_wavevectors": 6, "frequency_cm-1": 40, "speed_km_per_s": 4.1, "lifetime_ps": 9.1, "percent_of_heat": 1.9}, {"branch": 3, "at": "q = (1/11, 0, 1/7)", "equivalent_wavevectors": 6, "frequency_cm-1": 37, "speed_km_per_s": 3.8, "lifetime_ps": 9.7, "percent_of_heat": 1.7}, {"branch": 1, "at": "q = (1/11, 0, 1/7)", "equivalent_wavevectors": 6, "frequency_cm-1": 20, "speed_km_per_s": 2.2, "lifetime_ps": 27, "percent_of_heat": 1.7}, {"branch": 1, "at": "q = (1/11, 0, 0)", "equivalent_wavevectors": 6, "frequency_cm-1": 19, "speed_km_per_s": 2.6, "lifetime_ps": 15, "percent_of_heat": 1.6}, {"branch": 2, "at": "q = (0, 1/11, 1/7)", "equivalent_wavevectors": 6, "frequency_cm-1": 24, "speed_km_per_s": 2.4, "lifetime_ps": 21, "percent_of_heat": 1.6}], "heat_capacity_weighted_anharmonic_linewidth_percent_of_frequency": 2.4, "cubic_forces_at_classical_thermal_displacements_percent_of_harmonic": 14, "four_phonon_percent_of_heat_carrying_phonons_scattering": 12, "tunnelling_percent_of_conductivity": 9}, "structure": {"cell": {"a": 4.898, "c": 8.845}, "sites": [["Cs", "1a", 0, 0, 0], ["V", "1b", 0, 0, 0.5], ["S", "2d", "1/3", "2/3", 0.3102], ["O", "2d", "1/3", "2/3", 0.1459], ["O", "6g", 0.0713, 0.3614, 0.3666]], "relaxed_in": "r²SCAN+U (U = 1 eV on V)", "starting_structure": "a calculated one from the Materials Project"}, "ground_state": {"method": "r²SCAN+U", "program": "dft", "energy_above_hull_meV_per_atom": 0, "magnetic_order": "ferromagnetic", "kind_of_order_is_decided_in_this_method": false}, "notes_on_the_results": {"notes": ["The isotopes' scattering is by Tamura's formula, with each atom's density of modes from our own sum over 27,777 wavevectors, in place of phono3py's widths.", "The four-phonon rates are our own sum of the golden rule. Beside the quartic constants, their amplitude has the cubic ones in second order, which cancel much of the quartic term where stiff bonds swing.", "Resonances, which the three-phonon rates already count, are subtracted from the four-phonon ones, and a rate that then falls below zero is set to zero.", "The conductivity would be 14% higher without four-phonon scattering, and 1% higher in the relaxation-time approximation.", "Our own correction for the longest sound waves, which phono3py's mesh samples poorly, gives 10% of the conductivity.", "The grains' walls are taken to scatter every phonon. The conductivity in grains includes 0.21 W/(m K) of tunnelling, which was calculated again with the walls' scattering added to the modes' widths. The values by axis within one grain include tunnelling.", "Tunnelling isn't calculated again for the mean values without four-phonon scattering and with one isotope of each element, but is held at 0.20 W/(m K).", "By the fitted force constants, the lowest optical mode at Γ is 66 cm⁻¹, moving the atoms mostly perpendicular to c, with 61% of its kinetic energy on Cs and 22% on O (22% on O2); and the lowest mode of the waves that double the cell, at M, is 35 cm⁻¹, moving the atoms mostly along c, with 85% of its kinetic energy on Cs and 11% on O. Under 40 cm⁻¹ the fit can be off by tens of cm⁻¹, and can hide a weak instability. A mode can be low because its atoms are heavy, so these shares needn't show which atom is held most loosely.", "A separate calculation of its harmonic spectrum, by frozen waves, found no imaginary mode at its own wavevectors.", "The remaining notes are on the crystal's structure and ground state.", "The magnetic order is undecided, since the lowest states are too close to rank with confidence."]}, "run_times": {"this_property": ["Drawing of randomly displaced supercells: 2 s on 4 vCPUs (Intel Xeon).", "r²SCAN+U single point, 122 runs (spin-polarised): from 12 s (36 atoms, 2×2×2 k-mesh) to 53 s (60 atoms, 18 k-points) on 16 vCPUs (AMD EPYC), summing to 52 min.", "PBEsol+U single point, 5 runs (12 atoms, spin-polarised): from 6 s (75 k-points) to 19 s (243 k-points) on 4 vCPUs (AMD EPYC), summing to 47 s.", "PBEsol+U search for the lowest filling of the orbitals, 2 runs (12 atoms, 18 k-points, spin-polarised, light settings): 4 to 18 s each on 4 vCPUs (AMD EPYC).", "PBEsol+U relaxation (12 atoms, 75 k-points, spin-polarised, 6 steps): 10 s on 16 vCPUs (AMD EPYC).", "PBEsol+U single point with band energies, 2 runs (12 atoms, 243 k-points, spin-polarised): 7 s (bands at 97 k-points) and 10 s (bands at 36 k-points) on 16 vCPUs (AMD EPYC).", "PBEsol+U single point with band energies (12 atoms, 243 k-points, bands at 21 k-points, spin-polarised): 18 s on 4 vCPUs (AMD EPYC).", "PBEsol+U DFPT permittivity and Born charges with their ground state (12 atoms, 96 k-points, further k-points of its own for the field's response, spin-polarised): 29 s on 16 vCPUs (AMD EPYC).", "phono3py and our own script, phonon Boltzmann transport with three-phonon scattering and randomly sampled four-phonon processes, after a fit of force constants to given forces (12 atoms, 847 three-phonon q-points): 15 min on 16 vCPUs (AMD EPYC).", "Together these used 18 vCPU-hours."]}}